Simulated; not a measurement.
{"formula": "Li2Cu3(SeO3)2(SeO4)2", "space_group": "C2/c", "property": "magnetic ground state among collinear orders", "method": {"name": "r²SCAN+U (U = 3 eV on Cu)", "program": "dft", "known_error": "It can choose the wrong order, or give one to a crystal that really has none, and on three antiferromagnets of divalent Cu in our tests, r²SCAN with a U made the strongest coupling 1.3 to 1.9 times the measured one. Its competing phases and elements may have used any of our builds. Put on one zero, their energies agreed within 0.13 meV per atom in nine of ten, but about one magnetic run in fifty ended in another state."}, "notes": ["The moments are spins alone, and a site's is that within a sphere whose radius is about 0.4 of its atom's shortest bond.", "A label such as Cu1 counts that element's sites, in the structure's order.", "In our tests on ten oxides and oxychlorides of divalent Cu, the gap in r²SCAN with a U missed measured ones by 0.4 eV on average, and was from 1.0 too narrow to 0.4 too wide."], "caution": "Some of these results are doubtful; see the notes after them.", "structure": {"cell": {"a": 21.006, "b": 4.994, "c": 14.531, "beta": 129.47}, "sites": [["Li", "8f", 0.1803, 0.0087, 0.3757], ["Cu", "4a", 0, 0, 0], ["Cu", "8f", 0.1137, 0.4968, 0.9678], ["Se", "8f", 0.0826, 0.4757, 0.7075], ["Se", "8f", 0.1853, 0.0285, 0.098], ["O", "8f", 0.0037, 0.3448, 0.3663], ["O", "8f", 0.0821, 0.2798, 0.6141], ["O", "8f", 0.0858, 0.1681, 0.0113], ["O", "8f", 0.0959, 0.2873, 0.8109], ["O", "8f", 0.1579, 0.308, 0.2666], ["O", "8f", 0.1719, 0.172, 0.4917], ["O", "8f", 0.2214, 0.3137, 0.0812]], "relaxed_in": "r²SCAN+U (U = 3 eV on Cu)", "starting_structure": "a calculated one from the Materials Project"}, "values": {"magnetic_order": "antiferromagnetic", "kind_of_order_is_decided_in_this_method": true, "net_moment_μB_per_formula_unit": 0.0, "site_moments_μB": {"Cu1": [0.71, -0.71], "Cu2": [0.72, -0.72], "O1": [0.04, -0.04], "O2": [0.04, -0.04], "O6": [0.04, -0.04], "O7": [0.04, -0.04]}, "list_of_orders": [{"order": "the ground state's order (spins opposed in all of the Cu1–Cu2 pairs at 3.68 Å, none at 3.70 Å, all of the Cu2–Cu2 pairs at 4.93 Å and half at 5.74 Å)", "energy_meV_per_magnetic_atom": -30}, {"order": "spins opposed in all of the Cu1–Cu2 pairs at 3.68 Å, none at 3.70 Å, none of the Cu2–Cu2 pairs at 4.93 Å and half at 5.74 Å", "energy_meV_per_magnetic_atom": -29}, {"order": "spins opposed in all of the Cu1–Cu2 pairs at 3.68 Å, all at 3.70 Å, all of the Cu2–Cu2 pairs at 4.93 Å and none at 5.74 Å", "energy_meV_per_magnetic_atom": -28}, {"order": "parallel spins", "energy_meV_per_magnetic_atom": 0}]}, "ground_state": {"method": "r²SCAN+U", "program": "dft", "energy_above_hull_meV_per_atom": 0}, "notes_on_the_results": {"notes": ["By their coarse meshes of k-points, the list's energies can be several meV off.", "Spins are opposed in all of the Cu1–Cu2 pairs at 3.68 Å and in none at 3.70 Å. The pairs that O bridges at over 140° are Cu–O–Cu at 3.68 Å (143°), all opposed.", "This is the lowest state found from 23 collinear starts. The list's distances and energies, per Cu, are from rougher runs with fewer k-points, on the structure relaxed from parallel spins. With the two compared states relaxed and with the full k-points, this state lies 30 meV per Cu below parallel spins. The list leaves out further states, from −28 up.", "The electrons with a U may settle in several states, and this is the lowest that a search found in this cell."]}}